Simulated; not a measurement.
{"formula": "Sc2WRu3", "space_group": "Cmmm", "property": "Mössbauer parameters", "of": {"nucleus": "99Ru"}, "method": {"name": "r²SCAN", "program": "dft", "known_error": "In our tests its isomer shifts missed 11 measured ones by 0.06 mm/s on average, of a range of 1.9."}, "notes": ["The parameters are for atoms at rest. Velocities are for the γ ray of 89.4 keV. The coupling is eQVzz, for the excited level's tabulated quadrupole moment Q of +231 mb (Stone, IAEA, INDC(NDS)-0833, 2021). A site's number counts its element's sites in the structure's order.", "The isomer shift is against Ru metal, from the density at the nucleus by a straight line that is fitted to the measured shifts of 11 sites. Four of those are complex ions, which we calculated in salts of our own choice. We haven't compared this nucleus's calculated couplings with measured ones.", "Spin–orbit coupling is left out, which can move the gradients at and beside W. In our tests it moved some heavy elements' by next to nothing, and Bi's in Bi₂Se₃ by over half."], "caution": "The crystal's structure or ground state is in some doubt; see the notes after the results.", "structure": {"cell": {"a": 4.502, "b": 13.403, "c": 3.134}, "sites": [["Sc", "4i", 0, 0.3329, 0], ["W", "2a", 0, 0, 0], ["Ru", "2c", 0.5, 0, 0.5], ["Ru", "4j", 0, 0.1571, 0.5]], "relaxed_in": "r²SCAN", "starting_structure": "a calculated one from the Alexandria database"}, "values": {"sites": {"Ru1": {"isomer_shift_mm_per_s": -0.07, "quadrupole_coupling_mm_per_s": -0.28, "Vzz_1e21_V_per_m2": -3.66, "asymmetry": 0.04, "Vzz_axis": "along a"}, "Ru2": {"isomer_shift_mm_per_s": -0.05, "quadrupole_coupling_mm_per_s": -0.15, "Vzz_1e21_V_per_m2": -1.92, "asymmetry": 0.27, "Vzz_axis": "along c"}}, "mean_isomer_shift_mm_per_s": -0.06}, "ground_state": {"method": "r²SCAN", "program": "dft", "energy_above_hull_meV_per_atom": 15, "magnetic_order": "none"}, "notes_on_the_results": {"notes": ["By Löwdin's projections, Ru1's d orbitals hold 7.38 electrons, and dxy + dx²−y² − (dxz + dyz)/2 − dz² is +0.17, with z along the axis of Vzz; Ru2's d orbitals hold 7.46 electrons, and dxy + dx²−y² − (dxz + dyz)/2 − dz² is 0.00, with z along the axis of Vzz. These counts move charge from anions to cations, so they compare only between sites with like neighbours, and to about 0.03 electron. A positive imbalance makes Vzz more positive, but uneven p orbitals, which aren't counted, often outweigh it.", "The remaining notes are on the crystal's structure and ground state.", "Another structure of this formula, one built by analogy with a form of PaSc₂Ru₃, in space group P-3m1, lies 9 meV per atom below the crystal."]}, "run_times": {"this_property": ["r²SCAN single point with electric field gradients (6 atoms, 3,888 k-points): 18 s on 16 vCPUs (AMD EPYC).", "r²SCAN single point with electric field gradients (6 atoms, 1,920 k-points): 37 s on 4 vCPUs (AMD EPYC).", "r²SCAN single point (6 atoms, 936 k-points): 21 s on 4 vCPUs (AMD EPYC).", "Together these used 8.7 vCPU-minutes."]}}